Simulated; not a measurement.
{"formula": "Np(HF2)F4", "space_group": "C2/m", "property": "magnetic ground state among collinear orders", "method": {"name": "r²SCAN+rVV10", "program": "dft", "known_error": "On compounds of Ce, Yb and the actinides in our tests, it told rightly whether a magnet has a net moment or is an antiferromagnet in 29 of 41, and gave moments to 30 of 43 that have no magnetic order."}, "notes": ["The moments are spins alone, and a site's is that within a sphere whose radius is about 0.4 of its atom's shortest bond.", "A label such as F2 counts that element's sites, in the structure's order.", "The values with spin–orbit coupling rest on a further run, with no atom moved and the spins started along c. All the others leave it out. A small change in an actinide's spin doesn't show that the coupling matters little.", "A partly filled 5f shell has several states in r²SCAN, and a calculation can end in one that is up to 0.1 eV per atom above the lowest, with another gap and another ranking of the magnetic orders.", "The moments on neptunium are the spins alone, without the orbital moment, which opposes the spin and is usually as large or larger. The real moments on neptunium, and their order, may be quite different, or they may vanish.", "r²SCAN puts the filled 5f levels of neptunium too high and the empty ones too low, so the real gap may be much wider than r²SCAN's, as it was by 1.5 to 2 eV in our tests of three dioxides."], "caution": "Some of these results are doubtful; see the notes after them.", "values": {"magnetic_order": "ferromagnetic", "kind_of_order_is_decided_in_this_method": false, "net_moment_μB_per_formula_unit": 2.0, "magnetisation_T": 0.22, "site_moments_μB": {"Np": 1.74, "F2": -0.04}, "with_spin_orbit": {"sizes_of_spin_moments_μB": {"Np": 1.62}, "net_spin_moment_μB_per_formula_unit": 1.88}, "without_it_on_the_same_k_points": {"sizes_of_spin_moments_μB": {"Np": 1.74}, "net_spin_moment_μB_per_formula_unit": 2.0}, "list_of_orders": [{"order": "parallel spins", "energy_meV_per_magnetic_atom": 0}, {"order": "spins opposed in all of the Np–Np pairs at 4.85 Å and none at 5.00 Å", "energy_meV_per_magnetic_atom": 0.0}, {"order": "spins opposed in all of the Np–Np pairs at 4.85 Å and half at 5.00 Å", "energy_meV_per_magnetic_atom": 0.0}, {"order": "spins opposed in half of the Np–Np pairs at 4.85 Å and half at 5.00 Å", "energy_meV_per_magnetic_atom": 0.1}]}, "structure": {"cell": {"a": 5.121, "b": 8.593, "c": 4.85, "beta": 97.55}, "sites": [["Np", "2a", 0, 0, 0], ["H", "2d", 0, 0.5, 0.5], ["F", "4i", 0.3818, 0, 0.2849], ["F", "8j", 0.1397, 0.1651, 0.7668]], "relaxed_in": "r²SCAN+rVV10", "starting_structure": "a calculated one from the Alexandria database"}, "ground_state": {"method": "r²SCAN+rVV10", "program": "dft", "energy_above_hull_meV_per_atom": 44}, "notes_on_the_results": {"notes": ["By their coarse meshes of k-points, the list's energies can be several meV off.", "The lowest orders that were compared lie within 1 meV per magnetic atom of each other, so in this method the crystal would order only below about 10 K, if at all, unless other pairs of spins couple more strongly.", "The magnetic order is undecided, since the lowest states are too close to rank with confidence. One of them has opposed spins and no net moment, and the values are for another.", "This is the lowest state found from eight collinear starts. The list's distances and energies, per Np, are from rougher runs with fewer k-points, on the structure relaxed from parallel spins. With the full k-points, and relaxed only where that promised a gain, the best other state lies within 0.1 meV per Np of it. In the rougher runs, an opposed order at +0.2 meV per Np has a gap in r²SCAN+rVV10 that is 0.05 eV wider than parallel spins'. The list leaves out further states, from +0.1 up."]}}